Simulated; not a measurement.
{"formula": "RbNaS", "space_group": "P4/nmm", "property": "point defect", "of": {"defect": "Cl on S's site"}, "method": {"name": "DD-RSH-CAM supercell at one k-point, with the atoms held where r²SCAN+rVV10 left them after a search in PBEsol, and corrected for its size", "program": "VASP 6.6.1, with our DFT code for the band gap and the permittivities, and pydefect 0.10.1 for the correction", "known_error": "Seventeen donors' levels were 0.19 eV from measured ones on average, but the six deeper than 0.1 eV were 0.4 off and the worst 1.7."}, "notes": ["Charges from +1 to −1 were calculated, in a supercell of 48 atoms whose images lie 12.0 Å apart. There, at one mean-value k-point, away from Γ, VASP relaxed ten defect structures with PBEsol, and then, with r²SCAN+rVV10, the best at each charge that the defect held. A relaxation stops, often at its first step in the second functional, once it is predicted to gain under 4 meV more in the first or 8 meV in the second, and that gain is counted. One that runs out of steps may have up to 50 meV left. The size correction (after Kumagai and Oba) uses a static permittivity of 6.9 to 7.6 by axis.", "Only the nearest neighbours are listed, so longer bonds may be left out.", "A shallow level's depth isn't the hybrid's own, since the model takes its mass and permittivity from the study in r²SCAN.", "The remaining notes are on the crystal's structure and ground state.", "The gap in r²SCAN+rVV10 is typically 20 to 30% too narrow, by our tests."], "caution": "Some of these results are doubtful; see the notes after them.", "structure": {"origin_choice": 2, "cell": {"a": 4.664, "c": 7.508}, "sites": [["Rb", "2c", 0.25, 0.25, 0.3509], ["Na", "2a", 0.75, 0.25, 0], ["S", "2c", 0.25, 0.25, 0.7943]], "relaxed_in": "r²SCAN+rVV10", "starting_structure": "a measured one from the Crystallography Open Database"}, "values": {"host_band_gap_eV": 4.77, "stable_charges": [1, 0], "further_charges_may_be_stable": true, "transition_levels": [{"charges": "+1/0", "above_valence_band_eV": 4.69, "below_conduction_band_eV": 0.08, "kind": "shallow donor"}]}, "ground_state": {"method": "r²SCAN+rVV10", "program": "our DFT code", "energy_above_hull_meV_per_atom": 0, "magnetic_order": "none"}, "notes_on_the_results": {"notes": ["VASP then ran DD-RSH-CAM on two of the defect's structures and on the perfect cell, with the atoms held. Those are the states that were stable in r²SCAN or might become so, and the hybrid hasn't tested any other charge. The valence-band top is the perfect cell's highest level, moved by r²SCAN's step from its k-point to the true top, and the gap of 4.8 eV is DD-RSH-CAM's by our DFT code. DD-RSH-CAM's share of exact exchange falls from 100% at short range to 30% at long range, which is the inverse of the crystal's electronic permittivity, and is half way between at 0.4 Å.", "As the Fermi level rises through the gap, the defect's charge goes from +1 to 0. (+1/0) is shallow: no deeper state of its electron was found, and a hydrogen-like model with a calculated band mass of 0.3 free-electron masses binds it by roughly 0.076 eV. No negative state was found to be stable in the gap.", "Counting from the valence-band top, the study from r²SCAN+rVV10's energies, in HSE06's gap of 3.5 eV, has (+1/0) shallow, about 0.076 eV from the conduction-band bottom by a hydrogen-like model.", "At a charge of +1, it has 4 Na at 2.87 Å and 5 Rb at 3.53 to 3.63 Å, where S had 4 Na at 2.80 Å and 5 Rb at 3.33 to 3.47 Å.", "In DD-RSH-CAM some of the charge is in a band at a charge of 0, so that state is left out.", "At a charge of −1 the extra electrons spread widely from each of the search's usual starting structures that settled in PBEsol, whose conduction band lies too low. So four distorted starting structures were relaxed again at a k-point where that band lies 0.87 eV higher. None gave a settled structure with those electrons localised in the gap. A DX centre isn't ruled out.", "These further numbers aren't settled. A state at a charge of 0 isn't counted, since some of the charge is in a band. If it is counted, then by DD-RSH-CAM's own states, at +1 and 0, (+1/0) lies 0.32 eV below the conduction-band bottom. The energy of so spread an electron depends on the cell. At its one k-point, the perfect crystal's lowest empty level lies 0.55 eV above the conduction-band bottom, and the electron gains up to 0.49 eV by exchange with itself.", "The remaining notes are on the crystal's structure and ground state.", "Learned potentials relaxed some other structures of this formula and put them higher, and DFT didn't calculate them, so one may still be lower."]}, "run_times": {"this_property": ["Our DFT code, r²SCAN DFPT permittivity and Born charges with their ground state (6 atoms, 75 k-points, further k-points of its own for the field's response): 13 s on 4 vCPUs (AMD EPYC).", "Our DFT code, RPA@r²SCAN dielectric matrix at one q-point with its ground state (6 atoms, 4 k-points, 681 empty bands, 150 eV screening cutoff): 18 s on 16 vCPUs (Intel Xeon).", "Our DFT code, DD-RSH-CAM single point (6 atoms, 75 k-points): 19 s on 16 vCPUs (Intel Xeon).", "Our DFT code, DD-RSH-CAM's screened stand-in single point with band energies (6 atoms, 75 k-points, bands at 1 k-point): 25 s on 16 vCPUs (Intel Xeon).", "Our DFT code, r²SCAN single point, 2 runs (6 atoms): 6 s (75 k-points) and 9 s (256 k-points) on 4 vCPUs (AMD EPYC).", "Our DFT code, r²SCAN single point with band energies, 3 runs (6 atoms, 75 k-points): from 4 s (bands at 5 k-points) to 10 s (bands at 63 k-points) on 4 vCPUs (AMD EPYC), summing to 22 s.", "Our DFT code, HSE06 single point (6 atoms, 32 k-points): 8 s on 16 vCPUs (Intel Xeon).", "Our DFT code, r²SCAN single point with band energies (6 atoms, 128 k-points, bands at 4 k-points): 5 s on 4 vCPUs (Intel Xeon).", "Our DFT code, r²SCAN DFPT Γ-point phonons, permittivity and Born charges with their ground state (6 atoms, 75 k-points, further k-points of its own for the field's response): 22 s on 4 vCPUs (Intel Xeon).", "pydefect, finite-size charge corrections, 10 runs: 2 to 4 s each on 4 vCPUs, summing to 26 s.", "Its runs, timed or not, include those on the perfect crystal, and the semilocal search for the defect's structures."]}}